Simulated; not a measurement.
{"formula": "Cu2AsSe3", "space_group": "Fdd2", "property": "Bader charges", "method": {"name": "r²SCAN, with Bader's analysis of the density", "program": "our DFT code", "known_error": "In our tests on over 100 crystals, our DFT code's and VASP's mean charges of an element differed by 0.01 e in the median, and by about 0.3 e at most, in perchlorates, where our DFT code's match a calculation with all the electrons."}, "notes": ["Sites are numbered by element in the order of the structure's list, and are given only where an element's atoms differ by 0.05 e or more.", "A Bader charge is not an oxidation state: in a salt it's usually smaller, and in an alloy it also counts how the atoms share the space.", "Our own script averages the atoms' charges, and gives any maximum of the density on a bond between two like atoms of a non-metal or metalloid to those atoms.", "Electrons between the atoms, as in an electride, count as an atom's unless the density has a maximum there."], "structure": {"cell": {"a": 7.618, "b": 26.387, "c": 10.652}, "sites": [["Cu", "8a", 0, 0, 0], ["Cu", "8a", 0, 0, 0.4928], ["Cu", "16b", 0.0091, 0.1613, 0.995], ["As", "16b", 0.008, 0.3232, 0.9796], ["Se", "16b", -0.0028, 0.0724, 0.3633], ["Se", "16b", -0.0034, 0.4203, 0.386], ["Se", "16b", 0.0054, 0.2398, 0.8765]], "relaxed_in": "r²SCAN", "starting_structure": "a calculated one from the Alexandria database"}, "values": {"mean_charges_e": {"Cu": 0.46, "As": 0.54, "Se": -0.49}, "charges_of_unlike_sites_e": {"Se1": -0.46, "Se2": -0.53, "Se3": -0.48}, "mean_basin_volumes_Å3": {"Cu": 15.0, "As": 22.1, "Se": 27.2}}, "ground_state": {"method": "r²SCAN", "program": "our DFT code", "energy_above_hull_meV_per_atom": 60, "magnetic_order": "none"}, "run_times": {"this_property": ["Our DFT code, r²SCAN single point with Bader charges (24 atoms, 189 k-points): 56 s on 16 vCPUs (AMD EPYC)."]}}